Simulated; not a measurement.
{"film": "amorphous In–Ga–Zn oxide (In:Ga:Zn = 2:3:1)", "defect": "an oxygen vacancy", "method": "Plane-wave PAW DFT in VASP 6.6.1, with the potentials In_d, Ga_d_GW, Zn, O and H, at 450 eV, in a periodic amorphous cell of about 72 metal atoms, made self-consistent at the one k-point (¼, ¼, ¼). Each run begins with a rough one in PBEsol, which in a charged cell gives a BRMIX warning, as it starts from neutral atoms. Every run is a single point at a structure that r²SCAN relaxed in our DFT code, in a cell that a learned potential had quenched. A defect's structure is a minimum from a search about one site. It needn't be the lowest there, nor its charge the stable one. The cell has one defect for about 100 O, and a uniform background cancels any charge. Its O are matched to the perfect film's by the least movement, which also names any vacant site, and a distance from the defect is from the nearest of that site and its H. The O K edge is the absorption of X-rays by one O's 1s electron, in the dipole approximation, as the mean of three polarisations. The cell is made self-consistent, without spin, with a whole 1s electron or half of one taken from that O and from the cell, in the meta-GGA r²SCAN or LAK. With that density held, the empty levels are found at four special k-points. A line's energy is its level, plus the cost in total energy of the whole hole in the same functional, plus one constant for each method, which puts crystalline ZnO's highest peak at 537.6 eV, the median of seven published spectra, which span 1.1 eV. Lines are Gaussians, 1 eV wide at half height, and there are no vibrations or excitations of a second electron. Everything is for 528 to 548 eV. The edge is where the cross-section first reaches 0.25 Mb, the mean energy is weighted by it, and a peak is a maximum that stands out by 3% of the highest. An initial-state shift is the depth of r²SCAN's 1s level with no hole, less the mean in the perfect cell. For that, the levels of the half of the atoms that lie furthest from the defect are aligned with the perfect cell's. The O is the hydroxyl's, or at a vacancy the one within 4 Å whose level the vacancy changes most, up or down. It's compared with the O at the same site of the perfect film. A film's spectrum would be the mean over all its O. The initial-state shifts aren't corrected for the charged defect's periodic images or background. In, Ga and Zn count as bonded to O within 2.65, 2.35 and 2.5 Å, and to H within 2.45, 2.2 and 2.25, and H to O within 1.3.", "film's_making": "The film is modelled by 8 cubic, periodic and stoichiometric cells of 174 atoms, with no surface and no hydrogen of their own. A learned potential cooled each from a melt, at 10 K/ps from 1,900 to 700 K, at no pressure. r²SCAN relaxed the cells to zero pressure, though a cube keeps a shear stress of about 1 GPa, and aged them: it put a vacancy (neutral, and +2) or a proton at each O, or a hydride beside each metal atom, relaxed, undid that and relaxed again, and kept any form that was over 0.04 eV lower with no O–O or metal–metal bond. A wider search can still find lower ones. A sputtered or ALD film isn't made so, and its structure may differ.", "known_errors": "At three sites in r²SCAN with a whole hole, a 3×3×3 mesh in place of the four k-points changed the cross-section by 1% on average, and moved the edge and peaks by at most 0.1 eV, though a faint peak can come or go. No larger cell was tried, and no second code has repeated a spectrum.", "lab_check": "Six measured peaks of crystalline β-Ga₂O₃, In₂O₃ and Mg(OH)₂ were compared with our nearest ones. On the scale that we had fixed beforehand, from the highest peaks of ZnO and MgO, r²SCAN's with a whole hole were 1.0 eV off on average, or 30% of the peaks' spacing, which misses our bar of 15%. That matched different peaks of MgO, so after seeing the spectra we set the scale here on ZnO alone. On it the miss is 0.5 eV (15%) with a whole hole in either functional, which is no fresh test. Half a hole does as well on the oxides, but gives no separate first peak in the hydroxide. The heights weren't checked, and we found no measured spectrum of a film like these or of a defect.", "series": "O K edges: oxygen vacancies in amorphous In–Ga–Zn oxide (In:Ga:Zn = 2:3:1)", "cell": {"name": "cell 3, site 137", "atoms_with_no_defect": "In24 Ga36 Zn12 O102", "side_Å": 12.95, "film's_density_g/cm³": 5.81}, "charge": "+2", "metals_about_the_vacant_site_in_the_perfect_film": "In2Ga", "atoms_within_4_Å_of_the_defect_or_described_below,_by_their_numbers_in_this_cell,_xyz_in_Å": "the vacant site: 0.00 0.00 0.00; In 2: 0.62 -1.71 1.00; O 122: -1.36 1.57 -0.97; In 11: 1.78 0.57 -1.43; O 134: 2.05 -1.18 -0.42; O 166: 1.33 -0.05 2.31; O 114: -0.51 -2.56 -0.59; Ga 36: -2.38 1.35 0.56; O 171: -1.00 -1.32 2.38; O 109: -1.35 1.56 2.06; Ga 50: -0.29 0.41 3.05; O 113: 1.46 2.54 -1.12; O 132: 0.33 0.19 -3.16; O 170: -2.84 -0.70 -1.40; Zn 65: -0.30 3.17 -0.76; Ga 33: -2.35 -2.36 -0.73; In 14: -2.20 0.80 -2.78; O 104: -3.69 0.11 1.10", "about_this_form": ["A wider search in r²SCAN has since found a lower form at this site and charge.", "The film doesn't go back once this defect is undone, so its changes include a lasting rearrangement."], "O": "atom 170", "is": "the most changed O within 4 Å", "neighbours_(and_how_many_O_each_metal_has)": "Ga at 1.86 Å (4 O), In at 2.13 Å (5 O), In at 2.14 Å (6 O)", "from_the_defect_Å": 3.25, "in_the_perfect_film": "Ga at 1.96 Å (4 O), Ga at 2.02 Å (5 O), In at 2.19 Å (6 O), In at 2.35 Å (6 O)", "moved_from_there_Å": 0.37, "initial-state_shift_in_r²SCAN_eV": -0.34, "of_which_the_change_from_the_perfect_film_eV": -0.64, "absorption_in_the_perfect_film": {"cross-section_in_Mb_at_every_0.5_eV_from_528_eV": {"r²SCAN, whole hole": "0.00 0.00 0.00 0.00 0.00 0.00 0.01 0.05 0.15 0.38 0.77 1.20 1.37 1.11 0.85 0.65 0.55 0.58 0.61 0.70 0.78 0.79 0.82 0.81 0.74 0.69 0.59 0.46 0.40 0.37 0.29 0.23 0.24 0.23 0.23 0.27 0.28 0.26 0.29 0.34 0.36", "r²SCAN, half a hole": "0.00 0.00 0.00 0.00 0.00 0.01 0.04 0.10 0.20 0.37 0.65 1.06 1.22 1.17 1.06 0.83 0.74 0.66 0.69 0.84 0.92 0.92 0.98 1.00 0.98 0.94 0.79 0.67 0.61 0.47 0.35 0.31 0.28 0.26 0.30 0.31 0.29 0.31 0.36 0.37 0.39", "LAK, whole hole": "0.00 0.00 0.00 0.00 0.00 0.00 0.01 0.05 0.16 0.38 0.76 1.17 1.33 1.09 0.84 0.64 0.55 0.58 0.60 0.68 0.74 0.74 0.76 0.76 0.69 0.66 0.58 0.45 0.39 0.36 0.29 0.24 0.23 0.22 0.23 0.26 0.27 0.26 0.30 0.35 0.36"}, "peaks_in_eV_(and_Mb)": {"r²SCAN, whole hole": "533.9 (1.37), 539.2 (0.83)", "r²SCAN, half a hole": "534.0 (1.22), 539.3 (1.00)", "LAK, whole hole": "533.9 (1.33), 539.2 (0.77)"}, "edge_eV": {"r²SCAN, whole hole": 532.25, "r²SCAN, half a hole": 532.17, "LAK, whole hole": 532.25}, "mean_energy_eV": {"r²SCAN, whole hole": 538.26, "r²SCAN, half a hole": 538.54, "LAK, whole hole": 538.26}}, "absorption_with_the_defect": {"cross-section_in_Mb_at_every_0.5_eV_from_528_eV": {"r²SCAN, whole hole": "0.00 0.00 0.00 0.00 0.00 0.02 0.07 0.18 0.37 0.64 0.95 0.98 0.83 0.68 0.57 0.54 0.57 0.68 0.79 0.78 0.72 0.72 0.73 0.71 0.68 0.65 0.60 0.48 0.41 0.38 0.34 0.34 0.38 0.39 0.38 0.36 0.35 0.33 0.32 0.32 0.31", "r²SCAN, half a hole": "0.00 0.00 0.00 0.00 0.02 0.05 0.13 0.23 0.37 0.63 0.89 0.88 0.79 0.72 0.66 0.63 0.64 0.78 0.91 0.88 0.84 0.84 0.84 0.89 0.91 0.89 0.78 0.66 0.55 0.45 0.41 0.44 0.46 0.45 0.43 0.42 0.42 0.40 0.39 0.36 0.32", "LAK, whole hole": "0.00 0.00 0.00 0.00 0.00 0.02 0.07 0.19 0.37 0.65 0.95 0.96 0.80 0.64 0.56 0.54 0.57 0.68 0.78 0.76 0.70 0.68 0.68 0.66 0.64 0.62 0.57 0.46 0.41 0.40 0.36 0.34 0.38 0.38 0.37 0.35 0.33 0.32 0.31 0.32 0.30"}, "peaks_in_eV_(and_Mb)": {"r²SCAN, whole hole": "533.2 (1.01), 537.2 (0.80), 544.3 (0.39)", "r²SCAN, half a hole": "533.2 (0.91), 537.1 (0.92), 540.0 (0.91), 543.9 (0.46)", "LAK, whole hole": "533.2 (0.99), 537.1 (0.79), 544.3 (0.38)"}, "edge_eV": {"r²SCAN, whole hole": 531.7, "r²SCAN, half a hole": 531.59, "LAK, whole hole": 531.69}, "mean_energy_eV": {"r²SCAN, whole hole": 538.55, "r²SCAN, half a hole": 538.81, "LAK, whole hole": 538.53}}, "change_from_the_perfect_film_eV": {"edge": {"r²SCAN, whole hole": -0.55, "r²SCAN, half a hole": -0.58, "LAK, whole hole": -0.56}, "mean energy": {"r²SCAN, whole hole": 0.3, "r²SCAN, half a hole": 0.27, "LAK, whole hole": 0.27}}, "run_times": ["r²SCAN ground state, with core levels and field gradients, in VASP, 2 runs (173 to 174 atoms): 465 to 784 s each on 16 vCPUs (AMD EPYC).", "r²SCAN single point with a core hole, and its absorption at that density, in VASP, 2 runs (173 to 174 atoms): 1,468 to 2,563 s each on 16 vCPUs (AMD EPYC).", "r²SCAN single point with half a core hole, and its absorption at that density, in VASP, 2 runs (173 to 174 atoms): 2,176 to 2,756 s each on 16 vCPUs (AMD EPYC).", "LAK single point with a core hole, and its absorption at that density, in VASP, 2 runs (173 to 174 atoms): 2,591 to 3,091 s each on 16 vCPUs (AMD EPYC).", "LAK ground state, with core levels and field gradients, in VASP, 2 runs (173 to 174 atoms): 572 to 747 s each on 16 vCPUs (AMD EPYC, Intel Xeon)."]}